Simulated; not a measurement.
{"formula": "C10H16Cl2N4", "space_group": "C2/c", "property": "relaxed structure and formation energy", "method": {"name": "r²SCAN+rVV10", "program": "dft", "known_error": "On molecular and organic crystals with hydrogen in our tests, none with a Hubbard U, it put 14 formation energies 0.1 eV per atom below their measured enthalpies, and made volumes 5% too small, on average. Its competing phases and elements may have used any of our builds. Put on one zero, their energies agreed within 0.13 meV per atom in nine of ten, but about one magnetic run in fifty ended in another state."}, "notes": ["The hull is built from a list of measured and predicted phases of these elements, in the same method. Most of those were relaxed by a learned potential and then loosely by DFT, which in a few left the potential's cell as it was.", "The formation energy leaves out zero-point energy, which matters with so much hydrogen, and in our tests those of compounds rich in N–H bonds lay 0.06 to 0.19 eV per atom below their measured enthalpies.", "The cohesive energy is relative to free atoms, and not to free molecules.", "An organic compound can lie far above the hull and still keep, since its bonds change only over high barriers.", "The groups are judged by their atoms' distances, and leave out bonds to metals.", "A label such as C1 counts that element's sites, in the structure's order.", "The formation energy is relative to graphite, H₂ molecules, N₂ molecules and Cl₂ molecules.", "Our list of phases has no other structure of this formula, so none was compared.", "In a crystal of molecules, the gap in r²SCAN+rVV10 was typically 35 to 45% narrower than by G₀W₀ in our tests."], "values": {"formation_energy_eV_per_atom": -0.201, "energy_above_hull_meV_per_atom": 175, "cohesive_energy_eV_per_atom": 4.46, "band_gap_eV": 4.66, "gap_is_direct": false, "least_direct_gap_eV": 4.68, "density_g_per_cm3": 1.44, "volume_Å3_per_atom": 9.49, "magnetic_order": "none", "covalent_groups_of_non_metals_per_formula_unit": {"C10H16N4": 1}, "dimensions_of_bonding": 0, "is_polar": false, "nearest_neighbours_Å": {"H–N": 1.05, "C–H": 1.08, "C–N": 1.33, "H–Cl": 1.99}, "neighbours": {"C1": "2 H at 1.09 and 1.10 Å (107° apart) and 2 C at 1.52 Å (C–C–C 111°)", "C2": "2 H at 1.09 Å (108° apart), 1 N at 1.46 Å and 1 C at 1.52 Å (N–C–C 112°)", "C3": "1 H at 1.08 Å and 2 N at 1.33 Å (N–C–N 108°)", "C4 and C5": "1 H at 1.08 Å, 1 C at 1.36 Å and 1 N at 1.38 Å (C–C–N 107°)", "H1, H2, H3, H4, H5, H7 and H8": "1 C at 1.08 to 1.10 Å", "H6": "1 N at 1.05 Å, facing 1 Cl at 1.99 Å (N–H···Cl 170°)", "N1": "3 C (1 at 1.33, 1 at 1.38 and 1 at 1.46 Å)", "N2": "1 H at 1.05 Å and 2 C at 1.33 and 1.38 Å (C–N–C 109°)", "Cl": "1 H at 1.99 Å"}, "lowest_mixture_of_other_formulas": [{"formula": "NH4Cl", "space_group": "P-43m", "share_of_atoms": 0.375, "formation_energy_eV_per_atom": -0.706, "structure_is_from": "the Materials Project"}, {"formula": "C", "share_of_atoms": 0.297}, {"formula": "NH3", "space_group": "P2_13", "share_of_atoms": 0.25, "formation_energy_eV_per_atom": -0.365, "structure_is_from": "the Materials Project"}, {"formula": "CH4", "space_group": "I-43m", "share_of_atoms": 0.078, "formation_energy_eV_per_atom": -0.258, "structure_is_from": "the Materials Project"}], "energy_above_that_mixture_meV_per_atom": 175}, "structure": {"cell": {"a": 15.471, "b": 8.052, "c": 9.949, "beta": 101.35}, "sites": [["C", "8f", 0.0174, 0.063, 0.3272], ["C", "8f", 0.0816, 0.2056, 0.3698], ["C", "8f", 0.1025, 0.2728, 0.6174], ["C", "8f", 0.1982, 0.0939, 0.5631], ["C", "8f", 0.2186, 0.1186, 0.701], ["H", "8f", 0.0372, 0.0746, 0.1181], ["H", "8f", 0.051, 0.0543, 0.8588], ["H", "8f", 0.0489, 0.3263, 0.3591], ["H", "8f", 0.0467, 0.3553, 0.6076], ["H", "8f", 0.1324, 0.2066, 0.3077], ["H", "8f", 0.1527, 0.2736, 0.8293], ["H", "8f", 0.23, 0.0168, 0.4987], ["H", "8f", 0.2281, 0.4266, 0.2209], ["N", "8f", 0.126, 0.1919, 0.5132], ["N", "8f", 0.1581, 0.2305, 0.7318], ["Cl", "8f", 0.1191, 0.354, 1.0015]], "relaxed_in": "r²SCAN+rVV10", "before_relaxation": {"source": "a measured one from the Crystallography Open Database", "space_group": "C2/c", "cell": {"a": 15.915, "b": 8.23, "c": 10.189, "beta": 103.98}, "sites": [["C", "8f", 0.0183, 0.0684, 0.3267], ["C", "8f", 0.0824, 0.2047, 0.3708], ["C", "8f", 0.1011, 0.2735, 0.6128], ["C", "8f", 0.1974, 0.1031, 0.5728], ["C", "8f", 0.2156, 0.1317, 0.7065], ["H", "8f", 0.0269, 0.0803, 0.1226], ["H", "8f", 0.0506, 0.036, 0.8568], ["H", "8f", 0.0528, 0.3069, 0.3527], ["H", "8f", 0.0553, 0.341, 0.604], ["H", "8f", 0.1254, 0.2001, 0.3191], ["H", "8f", 0.1516, 0.278, 0.799], ["H", "8f", 0.2248, 0.0391, 0.5187], ["H", "8f", 0.2423, 0.4069, 0.2261], ["N", "8f", 0.1254, 0.1938, 0.5156], ["N", "8f", 0.1551, 0.2378, 0.729], ["Cl", "8f", 0.1202, 0.3598, 0.9918]]}}, "measured": ["Measured at an unlisted temperature: a = 15.915 Å, b = 8.230 Å, c = 10.189 Å and β = 103.98° (Zeitschrift für Kristallographie - New Crystal Structures 220, 103, 2005; COD 8101674). The relaxed volume is 6.2% smaller. In the measured cell, the relaxed fractional coordinates put every atom but H within 0.14 Å of its measured place, and every H within 0.31 Å. A measured place of H is often rough, above all where it was found with X-rays, which hardly see H and put it too near the atom that it is bonded to."], "notes_on_the_results": {"notes": ["DFT reaches this structure both by itself and after a learned potential has taken the relaxation's first steps. No distortion of lower symmetry was looked for, except any that an order of spins or orbitals brings, so the crystal may be unstable against one.", "Its volume ends 6% smaller than in the measured structure from which it began. The calculation leaves out thermal and zero-point expansion.", "The strongest bonds, judged by their lengths, form separate C₁₀H₁₆N₄ groups and single Cl atoms, and the shortest contact between those is H–Cl at 1.99 Å. Between atoms other than H it is N–Cl at 3.03 Å.", "No moments survive from a start with parallel spins.", "The band gap is indirect, from the zone-boundary point k = (0.5, 0.5, 0) to a point near k = (0, 0.31, 0). At their nearest, the two edges' k-points lie 0.25 Å⁻¹ apart. The least direct gap lies at the zone-boundary point k = (0.5, 0.5, 0). Here k is in the reciprocal axes of the conventional cell."]}, "run_times": {"relaxation_and_ground_state": ["The learned potential PET-MAD, first guess at the structure, which DFT may not use (64 atoms): 28 s on 4 vCPUs (AMD EPYC).", "r²SCAN+rVV10 single point, 2 runs (64 atoms, 18 k-points, spin-polarised): 8 to 13 s each on 16 vCPUs.", "r²SCAN+rVV10 relaxation, 3 runs (64 atoms): from 20 s (18 k-points, 12 steps) to 29 s (72 k-points, 2 steps) on 16 vCPUs, summing to 76 s.", "r²SCAN+rVV10 single point with band energies, 3 runs (64 atoms, 18 k-points): from 10 s (bands at 30 k-points) to 31 s (bands at 45 k-points) on 16 vCPUs, summing to 58 s.", "Together these used 43 vCPU-minutes."]}}